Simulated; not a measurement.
{"formula": "V2CuAl", "space_group": "P4/mmm", "property": "plasma frequency and Fermi velocity", "method": {"name": "r²SCAN", "program": "The DFT code and BoltzTraP2 26.3.1", "known_error": "In our tests on 28 metals, its plasma frequencies missed the measured ones by 13% in the median and were mostly too high, most of all in the magnets Fe and FeSn, at 1.7 and 2.6 times the measured."}, "notes": ["BoltzTraP2 interpolated the bands from 192 irreducible k-points. The sums over the Fermi surface are at 300 K, without spin–orbit coupling. The plasma frequency is Drude's, unscreened. All electrons are taken to have one mean free path λ, which isn't calculated. Correlations that make electrons heavier are left out.", "These are the figures of the magnetic order that is given, and can change much with that order.", "The remaining notes are on the crystal's structure and ground state.", "r²SCAN can give a metal moments that are too large, or that the real one lacks, and can choose the wrong order."], "structure": {"cell": {"a": 3.6, "c": 4.163}, "sites": [["V", "2e", 0, 0.5, 0.5], ["Cu", "1a", 0, 0, 0], ["Al", "1c", 0.5, 0.5, 0]], "relaxed_in": "r²SCAN", "starting_structure": "a calculated one from the Alexandria database"}, "values": {"plasma_frequency_eV": 3.48, "rms_fermi_velocity_1e5_m_per_s": 3.72, "resistivity_times_mean_free_path_1e-16_ohm_m2": 16.0, "lowest_plasma_frequency_eV": 2.98, "highest_plasma_frequency_eV": 3.7, "resistivity_times_mean_free_path_along_best_axis_1e-16_ohm_m2": 15.1, "resistivity_times_mean_free_path_along_worst_axis_1e-16_ohm_m2": 18.1}, "ground_state": {"method": "r²SCAN", "program": "dft", "energy_above_hull_meV_per_atom": 17, "magnetic_order": "antiferromagnetic"}, "notes_on_the_results": {"notes": ["The plasma frequency is 3.70 eV in the ab plane and 2.98 along c, with a root mean square of 3.48. On their own k-mesh, these sums have 0.45 states per eV and atom at the Fermi level.", "The resistivity times λ is 15.1 × 10⁻¹⁶ Ω m² in the ab plane and 18.1 along c, with a harmonic mean of 16.0."]}, "run_times": {"this_property": ["r²SCAN single point with band energies, 3 runs (8 atoms, 784 k-points, spin-polarised): from 14 s (bands at 75 k-points) to 41 s (bands at 320 k-points) on 16 vCPUs (Intel Xeon), summing to 73 s.", "BoltzTraP2, band interpolation and Boltzmann transport, 2 runs (8 atoms, 10 bands): 4 s (75 irreducible k-points) and 5 s (192 irreducible k-points) on 4 vCPUs (AMD EPYC).", "Together these used 20 vCPU-minutes."]}}